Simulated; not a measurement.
{"formula": "Cr6CN2", "space_group": "P-31m", "property": "Bader charges", "method": {"name": "r²SCAN, with Bader's analysis of the density", "program": "our DFT code", "known_error": "In our tests on over 100 crystals, our DFT code's and VASP's mean charges of an element differed by 0.01 e in the median, and by about 0.3 e at most, in perchlorates, where our DFT code's match a calculation with all the electrons."}, "notes": ["A Bader charge is not an oxidation state: in a salt it's usually smaller, and in an alloy it also counts how the atoms share the space.", "Our own script averages the atoms' charges, and gives any maximum of the density on a bond between two like atoms of a non-metal or metalloid to those atoms.", "Electrons between the atoms, as in an electride, count as an atom's unless the density has a maximum there.", "The remaining notes are on the crystal's structure and ground state.", "r²SCAN can give a metal moments that are too large, or that the real one lacks, and can choose the wrong order.", "r²SCAN puts the magnetic metals Cr, Fe and Co too low in energy beside many of their compounds, so this crystal's energy above the hull may be too high."], "caution": "The crystal's structure or ground state is in some doubt; see the notes after the results.", "structure": {"cell": {"a": 4.874, "c": 4.533}, "sites": [["Cr", "6k", 0.338, 0, 0.2461], ["C", "1a", 0, 0, 0], ["N", "2d", "1/3", "2/3", 0.5]], "relaxed_in": "r²SCAN", "starting_structure": "a calculated one, made by putting other elements into a structure from the Materials Project or the Crystallography Open Database and relaxing it with the learned potential PET-OMat"}, "values": {"mean_charges_e": {"Cr": 0.85, "C": -1.8, "N": -1.64}, "mean_basin_volumes_Å3": {"Cr": 10.7, "C": 10.6, "N": 9.3}}, "ground_state": {"method": "r²SCAN", "program": "our DFT code", "energy_above_hull_meV_per_atom": 93, "magnetic_order": "antiferromagnetic"}, "notes_on_the_results": {"notes": ["The remaining notes are on the crystal's structure and ground state.", "A non-collinear magnetic order, of which none was calculated, is likely to be lower.", "In its magnetic order, a distortion strains the crystal by up to 1.0% and shifts atoms by up to 0.10 Å, which is averaged out in the structure that is given."]}, "run_times": {"this_property": ["Our DFT code, r²SCAN single point with Bader charges (18 atoms, 448 k-points, spin-polarised): 49 s on 16 vCPUs (AMD EPYC)."]}}